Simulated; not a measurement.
{"series": "Scattering at AuAl(010), with roughness on the atoms' scale", "what_changes": "the roughness", "about": "These values are gathered from the members' own records, and the series may have further members that aren't given here. A pair of members is compared in the methods that have both. The methods disagree on it if two put it in opposite orders, each by more than any stated margin, and it's otherwise too close to tell if one is within that margin. Signs are counted likewise. A percentage is null where the mean size is within the margin. Agreement between methods doesn't show that they're right.", "quantities": [{"quantity": "drift_lost", "methods_and_checks": ["Plane-wave PAW DFT in the DFT code gave the probabilities with which the face reflects each Bloch state at the Fermi level of a half-infinite crystal into each other one. Boltzmann's equation then gave what that costs a current along the face, with the crystal's own band velocities and one mean free path for all states. Nothing is fitted. Structures were relaxed in r²SCAN (with rVV10 under a sheet), in cells about 1 nm wide, but for steps and ordered layers. A learned potential first relaxed any defects and roughness, and annealed or melted any cover that was laid at random, which may have ordered. All methods share those structures. Faces and their endings were chosen by their geometry, and not by their energies. drift_lost is 0 for a face that keeps every electron's velocity along it, and 1 for a diffuse one, and it passes 1 where electrons are turned back. One minus it is the specularity that gives a thick film the same resistivity under Fuchs' boundary condition on this crystal's own Fermi surface. That isn't the one that the free-electron formula would fit, nor the share that keeps its wavevector. The added resistivity times the thickness is for one such face on a film that is much thicker than the mean free path, and doesn't depend on that path. Both are means over the current's directions in the face, unless one is named. A point defect's cross-section is the rise in drift_lost over the flat bare face's, times the area for each defect. The atoms are frozen. Left out are roughness on scales beyond the cell, any conduction by surface states or by a covering layer itself, collisions while an electron lingers at the face, and a thin film's own quantised bands. This method missed its lab check. The main method differed from 14 measured rises in resistivity of thin single-crystal films, of 6 elemental metals, by a factor of 1.8 on average (all too low), with a guessed roughness or cover and the other face diffuse. In the one magnet it was over fourfold too low. It differed from 12 measured effects of covering or roughening a face by a factor of 2.0 on average, and on differences between one metal's covers did hardly better than predicting none. Nearly all of those measurements are from one laboratory. No compound has a firm check. Earlier calculations of scattering at faces missed too. For adsorbates in eight small cells, a cutoff of 570 eV, a thicker slab and a denser self-consistent mesh each moved drift_lost by at most 1.5%, four times the summed k-points by at most 3% (but one bare face's by 7%), and a deeper and finer relaxation by at most 6%. Cells 1.5 times as wide moved it by at most 3% for four rough faces and by +13% for an oxidised one, and raised four lone adsorbates' cross-sections by 0 to 23%. A smearing of 0.2 eV can itself change a face's reflections. Quantum wave packets, in tight-binding models fitted to DFT, were run on wide unrelaxed films 4 to 10 nm thick, with a lifetime of 15 fs. Their rise over the bulk's resistivity was the following multiple of this model's for the same finite film: 1.07 to 1.4 for rough Cu(111) and Cu(100), 1.4 to 1.6 for rough Rh(111), 1.6 to 2.4 for rough Mo(100), 0.8 to 0.9 for flat Cu(111), 1.2 to 1.3 for flat Rh(111), and 1.6 to 1.9 for flat Mo(100). On flat Cu(100) they gave a rise of 2 to 4%, where this model gives under 0.5%."], "members": [{"member": "flat and bare", "r²SCAN": 0.233, "PBEsol": 0.223, "LAK": 0.234, "PBEsol+SOC": 0.223}, {"member": "half of a further layer, on random sites", "note": "A whole layer of the conductor is 1.71 Å thick. Its own record has a doubt.", "r²SCAN": 0.713, "PBEsol": 0.719, "LAK": 0.728, "PBEsol+SOC": 0.703}, {"member": "half of a further layer, as a strip between two straight steps", "note": "A whole layer of the conductor is 1.71 Å thick. Its steps are about 12.7 Å apart.", "r²SCAN": 0.637, "PBEsol": 0.605, "LAK": 0.635, "PBEsol+SOC": 0.62}], "agreement": {"margin": 0.02, "all methods": {"on_each_member's_sign": {"agree": 3, "disagree": 0}, "on_each_pair's_order": {"agree": 3, "disagree": 0}}, "PBEsol against r²SCAN": {"on_each_member's_sign": {"agree": 3, "disagree": 0}, "on_each_pair's_order": {"agree": 3, "disagree": 0}, "mean_difference": -0.012, "mean_absolute_difference_as_percent_of_the_mean_size": 3.0, "mean_absolute_difference_in_changes_between_members_as_percent_of_their_mean_size": 7.9}, "LAK against r²SCAN": {"on_each_member's_sign": {"agree": 3, "disagree": 0}, "on_each_pair's_order": {"agree": 3, "disagree": 0}, "mean_difference": 0.00467, "mean_absolute_difference_as_percent_of_the_mean_size": 1.1, "mean_absolute_difference_in_changes_between_members_as_percent_of_their_mean_size": 3.5}, "PBEsol+SOC against r²SCAN": {"on_each_member's_sign": {"agree": 3, "disagree": 0}, "on_each_pair's_order": {"agree": 3, "disagree": 0}, "mean_difference": -0.0123, "mean_absolute_difference_as_percent_of_the_mean_size": 2.3, "mean_absolute_difference_in_changes_between_members_as_percent_of_their_mean_size": 1.5}}}]}